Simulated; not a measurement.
{"formula": "Ca4Bi6O13", "space_group": "Amm2", "property": "second-order optical susceptibility", "method": {"name": "r²SCAN perturbation theory to third order, for the electrons at low frequency with the ions held", "program": "The DFT code, with our own scripts for the figures over directions", "known_error": "In our tests on 17 crystals with gaps over 1.5 eV in r²SCAN, a main entry was typically 15% from the one measured with infrared light and at worst 3 times it, in NaNO₂, and small entries were far rougher."}, "notes": ["The response has local fields but no excitons, and keeps r²SCAN's own gap, which is about 2.3 eV on its k-mesh, though a mesh can miss the band edges.", "d is half of χ⁽²⁾, in Voigt's notation with x, y and z along a, b and c. Symmetry, and Kleinman's at low frequency, gives the entries that aren't listed, and all change sign in the inverted crystal.", "A powder's d is Kurtz and Perry's root mean square over orientations, which ignores phase matching. The largest d is a size, without its sign.", "Miller's ratio is the powder's d over the cube of the mean linear susceptibility.", "Where a cation has a lone pair, as Pb, Bi and Sn can, r²SCAN can greatly overstate the polar distortion, as it did in PbTiO₃ and Sn₂P₂S₆.", "The tests that give the known error had no compound of Bi.", "The values leave out spin–orbit coupling.", "The remaining notes are on the crystal's structure and ground state.", "With spin–orbit coupling a gap in r²SCAN is usually too narrow, so it needn't be nearer the real one than the gap without."], "structure": {"cell": {"a": 7.229, "b": 17.473, "c": 5.935}, "sites": [["Ca", "8f", 0.2469, 0.2147, 0], ["Bi", "4c", 0.2723, 0, 0.0707], ["Bi", "4d", 0, 0.1118, 0.5495], ["Bi", "4e", 0.5, 0.1136, 0.558], ["O", "2a", 0, 0, 0.168], ["O", "4d", 0, 0.217, 0.7156], ["O", "4e", 0.5, 0.2203, 0.706], ["O", "8f", 0.2433, 0.1536, 0.3559], ["O", "8f", 0.267, 0.0895, 0.8401]], "relaxed_in": "r²SCAN", "starting_structure": "a calculated one from the Materials Project"}, "values": {"powder_d_pm_per_V": 2.9, "largest_d_with_pump_and_harmonic_polarised_alike_pm_per_V": 5.18, "light_polarised_for_that_d": "at θ = 52° from z and φ = 90° from x", "d_pm_per_V": {"d32": 4.17, "d33": 1.7, "d31": -0.86}, "refractive_indices_for_light_polarised": {"along a": 2.37, "along b": 2.16, "along c": 2.163}, "miller_ratio_pm_per_V": 0.046}, "ground_state": {"method": "r²SCAN", "program": "dft", "energy_above_hull_meV_per_atom": 4, "magnetic_order": "none"}, "notes_on_the_results": {"notes": ["The remaining notes are on the crystal's structure and ground state.", "The crystal's relaxation began in space group Pm with 23 atoms in the primitive cell, and ended within 0.03 Å of the higher symmetry of space group Amm2.", "Without spin–orbit coupling, a wide gap in r²SCAN of an oxide of Bi is typically within about 10% of the measured edge of absorption."]}, "run_times": {"this_property": ["r²SCAN DFPT Raman tensors and χ⁽²⁾ with their ground state (23 atoms, 48 k-points, 448-point k-mesh for the density and further k-points of its own for the field's response): 21 min on 16 vCPUs (AMD EPYC)."]}}